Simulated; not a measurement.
{"formula": "Ta2Au", "space_group": "I4/mmm", "property": "relaxed structure and formation energy", "method": {"name": "r²SCAN", "program": "our DFT code", "known_error": "On alloys and other crystals with few anions or none in our tests, it missed measured formation enthalpies by 0.05 eV per atom and volumes by 1.5% on average. Its competing phases and elements may have used any of our builds. Put on one zero, their energies agreed within 0.13 meV per atom in nine of ten, but about one magnetic run in fifty ended in another state."}, "notes": ["A learned potential took the relaxation's first steps, and DFT finished it. No distortion of lower symmetry was looked for, except any that an order of spins or orbitals brings, so the crystal may be unstable against one.", "The values with spin–orbit coupling rest on a further run, with no atom moved. All the others leave it out. In our tests on six compounds, our DFT code and VASP differed by 0.01 eV per atom on average in the coupling's effect on the formation energy.", "The hull is built from a list of measured and predicted phases of these elements, in the same method. Most of those were relaxed by a learned potential and then loosely by DFT, which in a few left the potential's cell as it was.", "In our tests the cohesive energies of 22 transition metals missed by 0.4 eV per atom on average, and a compound carries its elements' errors in proportion.", "The states at the Fermi level are averaged over about 0.1 eV.", "The formation energy is relative to bcc Ta and fcc Au."], "structure": {"cell": {"a": 2.818, "c": 13.269}, "sites": [["Ta", "4e", 0, 0, 0.3348], ["Au", "2a", 0, 0, 0]], "relaxed_in": "r²SCAN", "before_relaxation": {"source": "a calculated one from the Alexandria database", "space_group": "I4/mmm", "cell": {"a": 2.836, "c": 13.346}, "sites": [["Ta", "4e", 0, 0, 0.3346], ["Au", "2a", 0, 0, 0]]}}, "values": {"formation_energy_eV_per_atom": -0.104, "energy_above_hull_meV_per_atom": 42, "cohesive_energy_eV_per_atom": 6.55, "band_gap_eV": 0.0, "states_at_fermi_level_per_eV_per_atom": 0.54, "unenhanced_sommerfeld_coefficient_mJ_per_K2_per_mol_of_atoms": 1.26, "density_g_per_cm3": 17.62, "volume_Å3_per_atom": 17.56, "magnetic_order": "none", "formation_energy_with_spin_orbit_eV_per_atom": -0.129, "band_gap_with_spin_orbit_eV": 0.0, "states_at_fermi_level_with_spin_orbit_per_eV_per_atom": 0.55, "dimensions_of_bonding": 3, "is_polar": false, "nearest_neighbours_Å": {"Au–Au": 2.82, "Ta–Ta": 2.82}, "neighbours": {"Ta": "8 Ta (4 at 2.82 and 4 at 3.01 Å) and 4 Au at 2.96 Å [cuboctahedron]", "Au": "4 Au at 2.82 Å and 8 Ta at 2.96 Å [cuboctahedron]"}, "lowest_mixture_of_other_formulas": [{"formula": "Ta3Au2", "space_group": "I4/mmm", "share_of_atoms": 0.769, "formation_energy_eV_per_atom": -0.172, "structure_is_by_analogy": true}, {"formula": "Ta8Au", "space_group": "I4/mmm", "share_of_atoms": 0.231, "formation_energy_eV_per_atom": -0.062, "structure_is_from": "Alexandria"}], "energy_above_that_mixture_meV_per_atom": 42}, "notes_on_the_results": {"notes": ["Another structure of this formula, one from OQMD in space group Fmmm, lies 10 meV per atom below the crystal. That structure has a formation energy of −0.114 eV per atom and 17.6 Å³ per atom, and is listed with 3 atoms in its primitive cell. On its own mesh of k-points, that structure's gap is zero in r²SCAN.", "Another structure of this formula, one from the Materials Project in space group P4_2/mnm, lies 28 meV per atom above the crystal.", "No lower state came from starting with parallel spins."]}, "run_times": {"relaxation_and_ground_state": ["The learned potential PET-MAD, first guess at the structure, which DFT may not use (3 atoms): 14 s on 4 vCPUs (Intel Xeon).", "Our DFT code, r²SCAN single point, 4 runs (3 atoms): from 4 s (675 k-points, spin-polarised, light settings) to 8 s (243 k-points, spin-polarised) on 4 vCPUs, summing to 23 s.", "Our DFT code, r²SCAN relaxation (3 atoms, 800 k-points, 5 steps): 11 s on 4 vCPUs (Intel Xeon).", "Our DFT code, r²SCAN relaxation (3 atoms, 4,608 k-points, 6 steps): 10 s on 16 vCPUs (Intel Xeon).", "Our DFT code, r²SCAN single point with band energies (3 atoms, 800 k-points, bands at 346 k-points): 6 s on 4 vCPUs (AMD EPYC).", "Our DFT code, r²SCAN single point with density of states (3 atoms, 3,087 k-points): 18 s on 4 vCPUs (Intel Xeon).", "Our DFT code, r²SCAN+SOC single point with density of states (3 atoms, 3,087 k-points): 12 s on 16 vCPUs (Intel Xeon).", "Together these used 11 vCPU-minutes."]}}